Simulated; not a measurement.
{"subject": "Diffusion of Te along the coincidence interface of Mo(001) with TiN(001)", "series": ["Solutes and the host's own atoms diffusing along the coincidence interface of Mo(001) with TiN(001), in which the moving element changes", "Diffusion of Te along interfaces of Mo (bcc), in which the liner or cap changes"], "method": "Plane-wave PAW r²SCAN, at a cutoff of 510 eV, with no spin–orbit coupling, zero-point energy, tunnelling or entropy. The periodic cell has 146 sites and one defect, 8.9 Å from its images. Its size is fixed, as are the atoms at its second interface, 15.0 Å away through the Mo and 8.6 Å on the other side. The perfect crystal's cell has 128 sites, and meshes that are about as dense. A learned potential proposed the defect's forms and the hops between them, some of several atoms at once, from 4.5 Å into the Mo, where heights are negative, to 1.0 Å beyond the interface. The guest wasn't tried on the sites of the TiN or inside that, where it may lie lower. An optimiser of ours then relaxed on r²SCAN's forces the forms that might be lowest, and the forms and saddles of the lowest routes, aiming at 0.03 eV/Å, on 5 k-points and with a Gaussian smearing of 0.25 eV. Those runs had no spin. It passed by those of the host's hops that the potential, corrected by the case's DFT results, put about 0.3 eV or more under their route's top. Hops in which atoms pass from site to site in a ring round the cell were left out. Each relaxed hop was traced from end to end, in steps that move no atom by more than about 1 Å, so a short one may have no points but its ends and its top. No frequencies were calculated. Each energy is a single point on 33 k-points, with a search for lower electronic states, extrapolated from a smearing of 0.15 eV. There the program solves a few k-points and interpolates to the rest, and the search's trials take a coarser mesh. The other methods are such single points on r²SCAN's deciding structures, on 33 k-points, scaled to their own volume of Mo: PBEsol (480 eV, lengths × 0.9932) and RPBE (480 eV, lengths × 1.008). Lengths, charges and moments are r²SCAN's. A route is a chain of hops that carries Te on without end, at least partly along the named direction, and its migration barrier is its highest point over that defect's lowest form. A guest and its vacancy or extra atom travel together, within about half the cell's width, so routes on which they part are left out. Each activation energy counts from the lowest state in its own cell, so where the interface binds the mover it can have a higher one than the crystal and still carry more. An activation energy adds the cost of forming that defect from the lowest state of Te in the same cell, with the host's atoms taken from or given to the perfect crystal.", "known_errors": "In random cases without a gap, a second search, twice as hard and on another potential, changed the easiest direction's value by 0.03 eV on average (2% of the mean value), and by over 0.1 eV in 4 of 32, and the other direction's by 0.02 eV on average (1% of the mean value), and by over 0.1 eV in 3 of 32. In tests, mostly of metals' grain boundaries, a new search in a cell of about twice the area changed the easiest direction's value by 0.15 eV on average (8% of the mean value), and by over 0.1 eV in 7 of 12, and the other direction's by 0.13 eV on average (6% of the mean value), and by over 0.1 eV in 3 of 11. One ordered boundary or interface at 0 K isn't a real one, which is more disordered and has many routes.", "lab_check": "This sort missed its lab check, of activation energies along wires' interfaces. Differences between liners or caps were off by 0.39 eV, or 128% of their measured size. Real liners and caps are often amorphous, and ours are crystals.", "clean_interface": {"method": "r²SCAN", "surface_cells_of_wire_and_partner": [8, 9], "angle_between_their_shortest_lattice_vectors_deg": 45.0, "wire_strain_percent": 0, "partner_principal_strains_percent": [-0.7, -0.7], "wire_thickness_A": 15.0, "partner_thickness_A": 8.7, "wire_atoms_in_a_full_layer": 8, "wire_atoms_added_at_the_interface": 2, "wires_outer_layers": [{"atoms": 10, "spacing_from_the_partners_first_layer_A": 2.23}], "pairs_across_the_interface": {"Mo-N": {"shortest_A": 2.03, "within_2.7_A": {"pairs_per_nm2": 11.3, "mean_A": 2.19}}, "Mo-Ti": {"shortest_A": 2.56, "within_3.77_A": {"pairs_per_nm2": 46.6, "mean_A": 3.04}}}, "work_of_separation_J_m2": 2.38, "parted_face": "The faces keep the interface's own arrangement or number of atoms, so they aren't both perfect.", "work_of_adhesion_against_a_perfect_face_J_m2": 2.26, "work_of_parting_one_layer_within_the_wire_J_m2": 4.89, "found_by": "learned potentials' searches over translations and the number of the wire's atoms, with the lowest forms relaxed in r²SCAN. The orientation and termination were chosen, and the interface was kept sharp."}, "doubts": ["Some of these results are doubtful; see the notes after them."], "in_the_perfect_crystal": [{"defect": "Te on a site", "searched": {"PET-MAD": {"starts": 5, "forms": 1}, "r²SCAN": {"forms": 1}}, "forms": [{"form": "A", "Te": {"neighbours_A": {"Mo": [2.79, 2.79, 2.79, 2.79, 2.79, 2.79, 2.79, 2.79, 3.17, 3.17, 3.17, 3.17, 3.17, 3.17]}, "next_atom_beyond_those_A": 4.47, "Voronoi_volume_A3": 16.5, "from_the_nearest_Mo_site_A": 0.0, "Bader_charge_e": -0.68}, "over_the_lowest_form_eV": {"r²SCAN": 0.0}}], "lowest_form_over_the_lowest_state_of_Te_here_eV": {"r²SCAN": 0.0, "PBEsol": 0.0, "RPBE": 0.0}}, {"defect": "Te in place of Mo, with one Mo vacancy", "searched": {"PET-MAD": {"starts": 25, "forms": 6, "paths": 15}, "r²SCAN": {"forms": 2, "paths": 2, "further_tops_looked_at": 1}}, "forms": [{"form": "A", "Te": {"neighbours_A": {"Mo": [2.73, 2.73, 2.73, 2.88, 2.88, 2.89, 3.0, 3.0, 3.01, 3.01, 3.33, 3.33, 3.34]}, "next_atom_beyond_those_A": 4.21, "Voronoi_volume_A3": 18.7, "from_the_nearest_Mo_site_A": 0.29, "Bader_charge_e": -0.63}, "emptiest_Mo_site_before_it_was_emptied": {"neighbours_A": {"Mo": [2.73, 2.73, 2.73, 2.73, 2.73, 2.73, 2.73, 2.73, 3.15, 3.15, 3.15, 3.15, 3.15, 3.15]}, "next_atom_beyond_those_A": 4.46, "Voronoi_volume_A3": 15.6}, "nearest_atom_to_that_site_now_A": 2.43, "Te_to_that_A": 2.43, "over_the_lowest_form_eV": {"r²SCAN": 0.0}}, {"form": "B", "Te": {"neighbours_A": {"Mo": [2.76, 2.76, 2.76, 2.76, 2.82, 2.82, 2.82, 2.82, 3.16, 3.16, 3.16, 3.17, 3.26]}, "next_atom_beyond_those_A": 4.39, "Voronoi_volume_A3": 17.0, "from_the_nearest_Mo_site_A": 0.08, "Bader_charge_e": -0.71}, "emptiest_Mo_site_before_it_was_emptied": {"neighbours_A": {"Mo": [2.73, 2.73, 2.73, 2.73, 2.73, 2.73, 2.73, 2.73, 3.15, 3.15, 3.15, 3.15, 3.15, 3.15]}, "next_atom_beyond_those_A": 4.46, "Voronoi_volume_A3": 15.6}, "nearest_atom_to_that_site_now_A": 2.7, "Te_to_that_A": 3.07, "over_the_lowest_form_eV": {"r²SCAN": 0.56}}], "lowest_form_over_the_lowest_state_of_Te_here_eV": {"r²SCAN": 2.15, "PBEsol": 2.14, "RPBE": 1.93}, "main_hops": [{"hop": 1, "between_forms": ["A", "A"], "atoms_that_move_A": [["Te", 2.14]], "Te_at_the_top": {"neighbours_A": {"Mo": [2.71, 2.71, 2.71, 2.71, 2.71, 2.71]}, "next_atom_beyond_those_A": 3.43, "Voronoi_volume_A3": 20.2, "Bader_charge_e": -0.52}, "top_over_its_two_ends_eV": {"r²SCAN": [0.62, 0.62]}, "top_over_the_lowest_form_eV": {"r²SCAN": 0.62}}, {"hop": 2, "between_forms": ["A", "B"], "atoms_that_move_A": [["Mo", 2.78]], "Mo_at_the_top": {"neighbours_A": {"Mo": [2.61, 2.63, 2.63, 2.78, 2.78], "Te": [2.7]}, "next_atom_beyond_those_A": 3.2, "Voronoi_volume_A3": 19.5, "Bader_charge_e": 0.15}, "top_over_its_two_ends_eV": {"r²SCAN": [1.94, 1.38]}, "top_over_the_lowest_form_eV": {"r²SCAN": 1.94}}], "lowest_route_in_any_direction": {"hops_in_a_repeat": 5, "repeat_A": 2.74, "highest_hop": 2, "migration_barrier_eV": {"r²SCAN": 1.94, "PBEsol": 1.8, "RPBE": 1.73}}}, {"defect": "Te as an interstitial, or on a site beside an interstitial Mo atom", "not_calculated": "The learned potential put this defect's forms, and any routes that it found, over 1 eV above another's."}], "at_the_interface": [{"defect": "Te on a site", "searched": {"PET-MAD": {"starts": 29, "forms": 13}, "r²SCAN": {"forms": 1}}, "forms": [{"form": "A", "Te": {"height_A": -1.49, "neighbours_A": {"Ti": [2.76], "Mo": [2.78, 2.79, 2.8, 2.8, 3.0, 3.0, 3.01, 3.02, 3.07], "N": [3.32, 3.32, 3.33, 3.33]}, "next_atom_beyond_those_A": 3.9, "Voronoi_volume_A3": 18.8, "from_the_nearest_Mo_site_A": 0.33, "Bader_charge_e": -0.72}, "over_the_lowest_form_eV": {"r²SCAN": 0.0}}], "lowest_form_over_the_lowest_state_of_Te_here_eV": {"r²SCAN": 0.0, "PBEsol": 0.0, "RPBE": 0.0}}, {"defect": "Te in place of Mo, with one Mo vacancy", "searched": {"PET-MAD": {"starts": 197, "forms": 202, "paths": 622}, "r²SCAN": {"forms": 20, "paths": 8, "further_tops_looked_at": 42}}, "forms": [{"form": "A", "Te": {"height_A": -1.35, "neighbours_A": {"Mo": [2.74, 2.74, 2.85, 2.85, 3.11, 3.11, 3.12, 3.12, 3.19], "Ti": [2.9, 2.9], "N": [3.01, 3.01]}, "next_atom_beyond_those_A": 4.01, "Voronoi_volume_A3": 18.3, "from_the_nearest_Mo_site_A": 1.4, "Bader_charge_e": -0.74}, "emptiest_Mo_site_before_it_was_emptied": {"height_A": -0.82, "neighbours_A": {"N": [2.04]}, "next_atom_beyond_those_A": 2.52, "Voronoi_volume_A3": 15.1}, "nearest_atom_to_that_site_now_A": 1.41, "Te_to_that_A": 1.41, "over_the_lowest_form_eV": {"r²SCAN": 0.0}}, {"form": "B", "Te": {"height_A": -1.36, "neighbours_A": {"Mo": [2.74, 2.74, 2.84, 2.85, 3.11, 3.11, 3.12, 3.12, 3.17], "Ti": [2.91, 2.91], "N": [3.01, 3.01]}, "next_atom_beyond_those_A": 4.02, "Voronoi_volume_A3": 18.3, "from_the_nearest_Mo_site_A": 1.4, "Bader_charge_e": -0.74}, "emptiest_Mo_site_before_it_was_emptied": {"height_A": -0.82, "neighbours_A": {"N": [2.03]}, "next_atom_beyond_those_A": 2.51, "Voronoi_volume_A3": 15.1}, "nearest_atom_to_that_site_now_A": 1.41, "Te_to_that_A": 1.41, "over_the_lowest_form_eV": {"r²SCAN": 0.05}}, {"form": "C", "Te": {"height_A": -1.43, "neighbours_A": {"Mo": [2.67, 2.72, 2.73, 2.86, 2.89, 3.14, 3.21, 3.22], "Ti": [2.78, 3.37], "N": [2.97, 3.3]}, "next_atom_beyond_those_A": 3.64, "Voronoi_volume_A3": 19.2, "from_the_nearest_Mo_site_A": 0.65, "Bader_charge_e": -0.69}, "emptiest_Mo_site_before_it_was_emptied": {"height_A": -0.82, "neighbours_A": {"N": [2.04]}, "next_atom_beyond_those_A": 2.52, "Voronoi_volume_A3": 15.1}, "nearest_atom_to_that_site_now_A": 2.03, "Te_to_that_A": 2.18, "over_the_lowest_form_eV": {"r²SCAN": 0.59}}, {"form": "D", "Te": {"height_A": -1.2, "neighbours_A": {"Mo": [2.51, 2.52, 2.73, 2.73, 3.0, 3.01], "N": [2.62], "Ti": [2.92, 2.92]}, "next_atom_beyond_those_A": 3.46, "Voronoi_volume_A3": 17.0, "from_the_nearest_Mo_site_A": 0.54, "Bader_charge_e": -0.6}, "emptiest_Mo_site_before_it_was_emptied": {"height_A": -1.83, "neighbours_A": {"Ti": [2.56], "Mo": [2.6, 2.61, 2.61, 2.61, 2.74, 2.86, 2.86, 2.86, 2.86]}, "next_atom_beyond_those_A": 3.54, "Voronoi_volume_A3": 15.3}, "nearest_atom_to_that_site_now_A": 2.5, "Te_to_that_A": 4.59, "over_the_lowest_form_eV": {"r²SCAN": 2.05}}], "lowest_form_over_the_lowest_state_of_Te_here_eV": {"r²SCAN": 0.42, "PBEsol": 0.23, "RPBE": 0.24}, "main_hops": [{"hop": 1, "between_forms": ["one that isn't listed", "D"], "atoms_that_move_A": [["Mo", 0.9]], "Mo_at_the_top": {"height_A": -0.75, "neighbours_A": {"N": [2.03]}, "next_atom_beyond_those_A": 2.47, "Voronoi_volume_A3": 14.1, "Bader_charge_e": 0.03}, "top_over_the_lowest_form_eV": {"r²SCAN": 2.28}}, {"hop": 2, "between_forms": ["C", "D"], "atoms_that_move_A": [["Mo", 2.71], ["Te", 2.29]], "Te_at_the_top": {"height_A": -1.13, "neighbours_A": {"Mo": [2.53, 2.7, 2.74, 2.78], "N": [2.62], "Ti": [2.77, 2.83]}, "next_atom_beyond_those_A": 3.25, "Voronoi_volume_A3": 18.8, "Bader_charge_e": -0.6}, "top_over_its_two_ends_eV": {"r²SCAN": [1.75, 0.28]}, "top_over_the_lowest_form_eV": {"r²SCAN": 2.34}}], "lowest_route_along_[010]": {"hops_in_a_repeat": 16, "repeat_A": {"[010]": 6.3, "[-100]": 6.3}, "highest_hop": 2, "migration_barrier_eV": {"r²SCAN": 2.34, "PBEsol": 2.25, "RPBE": 2.22}}, "lowest_route_along_[-100]": {"hops_in_a_repeat": 16, "repeat_A": {"[010]": 6.3, "[-100]": 6.3}, "highest_hop": 2, "migration_barrier_eV": {"r²SCAN": 2.34, "PBEsol": 2.25, "RPBE": 2.22}}}, {"defect": "Te as an interstitial, or on a site beside an interstitial Mo atom", "searched": {"PET-MAD": {"starts": 257, "forms": 167, "paths": 1112}, "r²SCAN": {"forms": 28, "paths": 10, "further_tops_looked_at": 11}}, "forms": [{"form": "A", "Te": {"height_A": -1.57, "neighbours_A": {"Mo": [2.68, 2.68, 2.78, 2.78, 2.79, 2.8, 2.8, 3.05, 3.11], "Ti": [2.86], "N": [3.0]}, "next_atom_beyond_those_A": 3.62, "Voronoi_volume_A3": 17.2, "from_the_nearest_Mo_site_A": 0.55, "Bader_charge_e": -0.7}, "Mo_atom_farthest_off_a_site": {"height_A": -1.96, "neighbours_A": {"Mo": [2.38, 2.46, 2.47, 2.62, 2.62, 2.64, 2.84, 2.87, 2.88], "Ti": [3.06]}, "next_atom_beyond_those_A": 3.72, "Voronoi_volume_A3": 14.0, "from_the_nearest_Mo_site_A": 1.3}, "Te_to_that_A": 5.59, "host_atoms_well_off_their_sites": 2, "over_the_lowest_form_eV": {"r²SCAN": 0.0}}, {"form": "B", "Te": {"height_A": -0.86, "neighbours_A": {"Ti": [2.5, 2.88], "Mo": [2.56, 2.57, 2.63, 2.65, 2.82, 2.88], "N": [2.72, 2.75]}, "next_atom_beyond_those_A": 3.55, "Voronoi_volume_A3": 15.4, "from_the_nearest_Mo_site_A": 1.96, "Bader_charge_e": -0.67}, "host_atoms_well_off_their_sites": 2, "over_the_lowest_form_eV": {"r²SCAN": 1.59}}, {"form": "C", "Te": {"height_A": -1.72, "neighbours_A": {"Mo": [2.57, 2.58, 2.59, 2.76, 2.76, 2.82, 2.83, 2.91, 3.03], "Ti": [2.83]}, "next_atom_beyond_those_A": 3.37, "Voronoi_volume_A3": 15.9, "from_the_nearest_Mo_site_A": 1.7, "Bader_charge_e": -0.84}, "host_atoms_well_off_their_sites": 2, "over_the_lowest_form_eV": {"r²SCAN": 1.92}}], "lowest_form_over_the_lowest_state_of_Te_here_eV": {"r²SCAN": 2.11, "PBEsol": 1.71, "RPBE": 1.86}, "main_hops": [{"hop": 1, "between_forms": ["B", "C"], "atoms_that_move_A": [["Te", 2.01], ["Mo", 1.2], ["Mo", 1.16], ["Mo", 1.05], ["Mo", 0.96], ["Mo", 0.9]], "Te_at_the_top": {"height_A": -1.15, "neighbours_A": {"Mo": [2.54, 2.63, 2.65, 2.67, 2.71, 2.87], "Ti": [2.57], "N": [3.14, 3.18]}, "next_atom_beyond_those_A": 3.21, "Voronoi_volume_A3": 16.8, "Bader_charge_e": -0.73}, "top_over_its_two_ends_eV": {"r²SCAN": [1.09, 0.76]}, "top_over_the_lowest_form_eV": {"r²SCAN": 2.68}}], "lowest_route_along_[010]": {"hops_in_a_repeat": 12, "repeat_A": {"[010]": 6.3, "[-100]": 6.3}, "highest_hop": 1, "migration_barrier_eV": {"r²SCAN": 2.68, "PBEsol": 2.87, "RPBE": 2.57}}, "lowest_route_along_[-100]": {"hops_in_a_repeat": 12, "repeat_A": {"[010]": 6.3, "[-100]": 6.3}, "highest_hop": 1, "migration_barrier_eV": {"r²SCAN": 2.68, "PBEsol": 2.87, "RPBE": 2.57}}}], "result": {"in the perfect crystal": {"carried_in_r²SCAN_by": "Te in place of Mo, with one Mo vacancy", "activation_energy_eV": {"r²SCAN": 4.08, "PBEsol": 3.94, "RPBE": 3.65}}, "along [010]": {"carried_in_r²SCAN_by": "Te in place of Mo, with one Mo vacancy", "activation_energy_eV": {"r²SCAN": 2.76, "PBEsol": 2.47, "RPBE": 2.46}}, "along [-100]": {"carried_in_r²SCAN_by": "Te in place of Mo, with one Mo vacancy", "activation_energy_eV": {"r²SCAN": 2.76, "PBEsol": 2.47, "RPBE": 2.46}}, "segregation_energy_eV_negative_if_bound": {"r²SCAN": -2.03, "PBEsol": -1.62, "RPBE": -1.84}, "easiest_top_over_the_lowest_state_in_the_perfect_crystal_eV": {"r²SCAN": 0.73, "PBEsol": 0.85, "RPBE": 0.62}, "easiest_direction_less_the_perfect_crystal_eV": {"r²SCAN": -1.33, "PBEsol": -1.47, "RPBE": -1.19}, "agreement": "The methods agree on the sign. In r²SCAN, PBEsol and RPBE the activation energy is lower along the interface. They span 0.28 eV, or 19% of the largest.", "with_the_segregation_energy_counted": {"about": "That difference plus the segregation energy is the change in the activation energy of the flux of Te, while it's dilute and in equilibrium with the perfect crystal. A strongly bound one soon fills its sites, and then gains less.", "easiest_direction_less_the_perfect_crystal_eV": {"r²SCAN": -3.35, "PBEsol": -3.09, "RPBE": -3.03}, "agreement": "The methods agree on the sign. In r²SCAN, PBEsol and RPBE that flux has a lower activation energy along the interface. They span 0.32 eV, or 10% of the largest."}, "log10_rates": {"about": "The common logarithm of (kT/h) exp(−E/kT), per second, with that activation energy as E. The prefactor is assumed, and entropies and correlation are left out, so it may be off by a few powers of ten.", "at_100_C": {"easiest direction": {"r²SCAN": -24.4, "PBEsol": -20.5, "RPBE": -20.3, "spread": 4.1}, "perfect crystal": {"r²SCAN": -42.2, "PBEsol": -40.3, "RPBE": -36.4, "spread": 5.8}}, "at_400_C": {"easiest direction": {"r²SCAN": -7.5, "PBEsol": -5.3, "RPBE": -5.3, "spread": 2.2}, "perfect crystal": {"r²SCAN": -17.4, "PBEsol": -16.4, "RPBE": -14.2, "spread": 3.2}}}}, "structures": {"of": "Te in place of Mo, with one Mo vacancy, at the interface, relaxed in r²SCAN", "cell_A": [[6.3013, 6.3013, 0.0], [-6.3013, 6.3013, 0.0], [-0.3913, -0.3913, 23.6406]], "interface_at_z_A": 11.82, "symbols": "Ti N Ti N Ti N Ti N Ti N Ti N Ti N Ti N Ti N Mo Mo Mo Mo Mo Mo Mo Mo Ti N Ti N Ti N Ti N Ti N Ti N Ti N Ti N Ti N Ti N Ti N Ti N Ti N Ti N Ti N Ti N Ti N Ti N Ti N Ti N Ti N Ti N Ti N Ti N Ti N Ti N Ti N Mo Mo Mo Mo Mo Mo Mo Mo Mo Mo Mo Mo Mo Mo Mo Mo Mo Mo Mo Mo Mo Mo Mo Mo Mo Mo Mo Mo Mo Mo Mo Mo Mo Mo Mo Mo Mo Mo Mo Mo Mo Mo Mo Mo Mo Mo Mo Mo Mo Mo Mo Mo Mo Mo Mo Mo Mo Mo Mo Mo Mo Mo Mo Mo Te", "lowest_form_A": [[6.43, -4.07, 19.22], [6.33, -6.25, 19.46], [2.11, 0.07, 19.35], [2.19, -2.01, 19.34], [4.27, -2.09, 19.35], [4.25, -4.17, 19.46], [10.57, 0.07, 19.35], [10.54, -2.02, 19.36], [6.41, 4.2, 19.25], [6.34, 2.15, 19.35], [8.4, 2.21, 19.25], [8.48, 0.04, 19.36], [8.42, -2.08, 19.26], [2.19, 2.15, 19.35], [4.27, 2.18, 19.27], [4.27, 0.07, 19.15], [6.38, 0.07, 19.27], [6.35, -2.0, 19.35], [5.86, 5.15, 21.56], [5.78, -4.72, 21.58], [9.35, 1.66, 21.56], [2.71, -1.48, 21.5], [2.71, 1.81, 21.5], [9.28, -1.22, 21.51], [6.01, -1.49, 21.5], [6.02, 1.83, 21.51], [6.36, 2.16, 12.73], [6.39, 0.02, 12.79], [8.48, 0.03, 12.99], [8.44, -2.06, 13.08], [4.23, 4.29, 12.98], [4.22, 2.19, 12.79], [4.33, 0.14, 12.93], [4.26, -2.05, 13.01], [6.41, -2.08, 12.99], [6.36, -4.14, 12.87], [8.42, -4.09, 12.99], [2.15, 0.06, 13.01], [2.08, -2.12, 12.94], [8.5, 2.12, 12.8], [4.29, -4.19, 12.98], [10.58, 0.08, 13.08], [6.31, -6.21, 12.99], [6.32, 4.3, 12.8], [6.36, 0.07, 15.02], [6.35, -2.03, 15.07], [8.46, -2.04, 15.11], [2.17, 2.16, 15.07], [4.27, 2.17, 15.02], [4.26, 0.07, 15.01], [4.25, -2.04, 15.02], [4.25, -4.14, 15.08], [6.36, -4.14, 15.11], [0.06, 0.05, 15.08], [2.16, 0.05, 15.02], [2.15, -2.05, 15.04], [8.44, 2.16, 15.04], [8.46, 0.06, 15.06], [10.56, 0.06, 15.11], [10.56, -2.04, 15.06], [6.36, 4.24, 15.04], [6.36, 2.16, 14.98], [6.33, -2.02, 17.19], [6.36, -4.14, 17.19], [2.18, 2.13, 17.19], [2.15, 0.06, 17.2], [4.25, 0.05, 17.19], [4.25, -2.05, 17.2], [4.25, -4.16, 17.24], [10.56, 0.06, 17.25], [6.35, -6.25, 17.24], [6.36, 4.26, 17.17], [2.18, -2.02, 17.18], [8.46, 2.16, 17.17], [8.48, 0.07, 17.21], [8.46, -2.04, 17.2], [10.56, -2.02, 17.21], [4.26, 2.17, 17.17], [6.35, 2.15, 17.18], [6.36, 0.06, 17.17], [1.26, 0.2, 23.03], [7.54, -2.96, 23.0], [4.39, -2.93, 23.03], [4.39, 0.19, 22.96], [4.39, 3.33, 22.99], [10.68, 0.19, 23.19], [7.52, 0.2, 22.99], [7.53, 3.34, 23.01], [3.22, 2.16, 0.98], [9.49, -1.0, 0.98], [6.36, -0.98, 0.98], [6.35, 2.15, 0.98], [6.37, 5.3, 1.0], [6.37, -4.13, 1.0], [9.49, 2.17, 1.0], [3.21, -0.98, 0.99], [4.78, 3.73, 2.52], [11.08, 0.58, 2.6], [7.92, 0.58, 2.52], [7.93, 3.74, 2.56], [1.64, 0.58, 2.54], [7.94, -2.56, 2.54], [4.78, -2.56, 2.54], [4.78, 0.58, 2.53], [9.51, 2.16, 4.15], [3.21, -0.99, 4.15], [6.36, 5.31, 4.15], [6.36, -4.14, 4.15], [6.36, -0.98, 4.14], [6.36, 2.16, 4.14], [3.21, 2.16, 4.14], [9.51, -0.99, 4.15], [4.77, -2.55, 5.69], [4.78, 0.58, 5.73], [1.64, 0.58, 5.69], [7.93, -2.57, 5.71], [7.94, 0.58, 5.67], [7.94, 3.74, 5.74], [4.78, 3.74, 5.67], [11.09, 0.59, 5.72], [6.37, -0.98, 7.29], [6.36, 2.16, 7.25], [3.22, 2.17, 7.29], [9.51, -0.99, 7.28], [9.51, 2.15, 7.29], [3.21, -0.99, 7.34], [6.35, 5.31, 7.29], [6.36, -4.14, 7.25], [7.91, 0.62, 8.75], [8.03, 3.83, 9.0], [4.81, 3.71, 8.75], [11.1, 0.61, 8.92], [4.91, -2.69, 8.74], [4.7, 0.5, 9.01], [1.51, 0.72, 8.74], [9.27, 2.11, 10.56], [2.27, -0.06, 11.02], [6.32, 5.07, 10.55], [6.36, -4.13, 10.57], [6.41, -0.74, 10.56], [6.37, 2.17, 10.1], [3.46, 2.21, 10.56], [4.14, -1.93, 11.02], [7.92, -2.58, 8.92], [9.51, -0.98, 10.47]], "top_of_the_easiest_route_A": [[6.43, -4.07, 19.22], [6.33, -6.25, 19.46], [2.11, 0.07, 19.35], [2.19, -2.01, 19.34], [4.27, -2.09, 19.35], [4.25, -4.17, 19.46], [10.57, 0.07, 19.35], [10.54, -2.02, 19.36], [6.41, 4.2, 19.25], [6.34, 2.15, 19.35], [8.4, 2.21, 19.25], [8.48, 0.04, 19.36], [8.42, -2.08, 19.26], [2.19, 2.15, 19.35], [4.27, 2.18, 19.27], [4.27, 0.07, 19.15], [6.38, 0.07, 19.27], [6.35, -2.0, 19.35], [5.86, 5.15, 21.56], [5.78, -4.72, 21.58], [9.35, 1.66, 21.56], [2.71, -1.48, 21.5], [2.71, 1.81, 21.5], [9.28, -1.22, 21.51], [6.01, -1.49, 21.5], [6.02, 1.83, 21.51], [6.24, 2.18, 12.84], [6.31, 0.03, 12.84], [8.42, 0.11, 13.0], [8.43, -2.02, 13.04], [4.26, 4.3, 13.02], [4.19, 2.17, 12.79], [4.27, 0.08, 12.95], [4.2, -2.06, 12.97], [6.32, -2.1, 12.91], [6.31, -4.14, 12.84], [8.39, -4.12, 12.96], [2.12, 0.07, 13.02], [2.05, -2.08, 12.98], [8.36, 2.17, 12.98], [4.2, -4.16, 12.88], [10.55, 0.06, 13.21], [6.28, -6.18, 13.0], [6.28, 4.32, 12.87], [6.32, 0.06, 15.02], [6.32, -2.03, 15.05], [8.43, -2.03, 15.07], [2.13, 2.17, 15.06], [4.23, 2.16, 15.02], [4.23, 0.06, 15.02], [4.22, -2.05, 15.02], [4.22, -4.13, 15.07], [6.32, -4.13, 15.1], [0.03, 0.07, 15.1], [2.13, 0.07, 15.04], [2.12, -2.03, 15.07], [8.4, 2.17, 15.06], [8.42, 0.07, 15.09], [10.53, 0.08, 15.15], [10.53, -2.04, 15.09], [6.32, 4.26, 15.07], [6.32, 2.16, 15.03], [6.32, -2.02, 17.2], [6.34, -4.14, 17.18], [2.16, 2.14, 17.2], [2.13, 0.06, 17.2], [4.24, 0.05, 17.18], [4.24, -2.05, 17.19], [4.24, -4.15, 17.26], [10.55, 0.07, 17.26], [6.33, -6.24, 17.25], [6.34, 4.27, 17.18], [2.16, -2.02, 17.2], [8.44, 2.16, 17.18], [8.47, 0.06, 17.23], [8.44, -2.04, 17.18], [10.54, -2.02, 17.22], [4.24, 2.17, 17.17], [6.33, 2.15, 17.19], [6.35, 0.06, 17.17], [1.29, 0.19, 23.02], [7.57, -2.96, 22.99], [4.42, -2.94, 23.03], [4.42, 0.19, 22.94], [4.42, 3.32, 22.98], [10.71, 0.18, 23.17], [7.55, 0.2, 22.98], [7.56, 3.33, 23.0], [3.27, 2.15, 0.97], [9.55, -1.01, 0.98], [6.41, -0.98, 0.97], [6.4, 2.15, 0.98], [6.42, 5.29, 0.99], [6.42, -4.14, 0.99], [9.54, 2.17, 0.99], [3.27, -0.99, 0.98], [4.85, 3.72, 2.52], [11.16, 0.57, 2.56], [8.0, 0.58, 2.52], [8.0, 3.73, 2.53], [1.71, 0.58, 2.53], [8.0, -2.57, 2.52], [4.85, -2.56, 2.53], [4.86, 0.58, 2.51], [9.59, 2.15, 4.13], [3.3, -1.0, 4.14], [6.45, 5.29, 4.13], [6.46, -4.15, 4.11], [6.45, -0.99, 4.13], [6.45, 2.15, 4.15], [3.31, 2.15, 4.13], [9.6, -1.01, 4.13], [4.89, -2.56, 5.67], [4.89, 0.57, 5.72], [1.75, 0.57, 5.67], [8.06, -2.56, 5.66], [8.04, 0.58, 5.67], [8.06, 3.72, 5.7], [4.9, 3.71, 5.68], [11.19, 0.56, 5.64], [6.47, -0.97, 7.29], [6.5, 2.14, 7.33], [3.39, 2.15, 7.29], [9.64, -1.03, 7.26], [9.65, 2.15, 7.23], [3.35, -0.99, 7.33], [6.5, 5.24, 7.25], [6.51, -4.14, 7.18], [8.08, 0.58, 8.78], [8.21, 3.8, 8.89], [4.92, 3.68, 8.87], [11.39, 0.56, 8.58], [5.05, -2.67, 8.76], [4.86, 0.55, 8.96], [1.65, 0.7, 8.72], [7.99, -2.65, 8.74], [2.28, -0.08, 11.0], [6.39, 4.83, 10.66], [6.61, -4.08, 10.51], [6.45, -0.51, 10.69], [7.88, 2.34, 10.84], [3.68, 2.2, 10.64], [3.97, -1.94, 10.89], [8.67, -1.84, 11.0], [9.99, 0.53, 10.69]]}, "notes_on_the_results": {"doubts": ["For Te as an interstitial, or on a site beside an interstitial Mo atom, at the interface: its highest hop along [010] moves 6 atoms at once, by 7.3 Å in all, in a cell only 8.9 Å wide, so its barrier may depend on that width.", "For Te as an interstitial, or on a site beside an interstitial Mo atom, at the interface: its highest hop along [-100] moves 6 atoms at once, by 7.3 Å in all, in a cell only 8.9 Å wide, so its barrier may depend on that width."]}, "run_times": ["search for forms and paths on the learned potential PET-MAD, 32 runs (127 to 147 atoms): 2 to 4,151 s each on 8 vCPUs (AMD EPYC 9755).", "search for forms and paths on the learned potential PET-MAD, 2 runs (145 to 147 atoms): 9,820 to 10,080 s each on 16 vCPUs (AMD EPYC 9755).", "force constants on the learned potential PET-MAD, from which DFT's optimiser starts, 19 runs (145 to 147 atoms): 46 to 502 s each on 8 vCPUs (AMD EPYC 9755).", "r²SCAN relaxations of forms, paths and saddles in the DFT code, 27 runs (145 to 147 atoms): 11 to 395 s each on one H100.", "r²SCAN single point, with a search for lower electronic states, in the DFT code, 16 runs (127 to 147 atoms): 38 to 61 s each on one H100.", "PBEsol stresses of the perfect crystal, for its lattice, in the DFT code (1 atoms): 5 s on 16 vCPUs (AMD EPYC).", "PBEsol single point, with a search for lower electronic states, in the DFT code, 9 runs (127 to 147 atoms): 25 to 34 s each on one H100.", "RPBE stresses of the perfect crystal, for its lattice, in the DFT code (1 atoms): 4 s on 16 vCPUs (AMD EPYC).", "RPBE single point, with a search for lower electronic states, in the DFT code, 9 runs (127 to 147 atoms): 20 to 36 s each on one H100.", "r²SCAN single point, with a search for lower electronic states, in the DFT code (146 atoms): 46 s on one H200.", "PBEsol single point, with a search for lower electronic states, in the DFT code (146 atoms): 37 s on one H200.", "RPBE single point, with a search for lower electronic states, in the DFT code (146 atoms): 33 s on one H200.", "r²SCAN relaxations of forms, paths and saddles in the DFT code, 5 runs (127 to 128 atoms): 471 to 1,765 s each on 8 vCPUs (AMD EPYC 9755).", "r²SCAN single point, with a search for lower electronic states, in the DFT code (128 atoms): 387 s on 16 vCPUs (AMD EPYC).", "PBEsol single point, with a search for lower electronic states, in the DFT code (128 atoms): 217 s on 16 vCPUs (AMD EPYC).", "RPBE single point, with a search for lower electronic states, in the DFT code (128 atoms): 160 s on 16 vCPUs (AMD EPYC)."]}